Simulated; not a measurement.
{"material": "amorphous Ti₅₈Ta₄₂ oxide", "family": "amorphous high-κ oxides", "design": {"base": "Ta", "second": "Ti", "second_percent": 58, "third": null, "third_percent": 0, "fourth": null, "fourth_percent": 0, "nitrogen": 0}, "nominal_atomic_percent": {"O": 68.85, "Ta": 13.08, "Ti": 18.07}, "method": "The learned potential PET-MAD-S 1.6 cooled 6 melts of about 100 atoms (starting temperature 3900 to 4100 K) at 86 to 91 K/ps, with its pressure corrected to DFT's, to 45% of their starting temperature, and then to 300 K in a few ps. r²SCAN+rVV10 then relaxed each glass's atoms and volume at 0 K. Springs kept the hot anions from pairing. So fast a quench leaves more disorder than a real glass has, and the composition may really crystallise or unmix. VASP then calculated the cells in r²SCAN+rVV10 at one k-point, without spin. A cell counts as relaxed if no force is over 0.15 eV/Å. A learned potential proposes how the ions follow a strain or a field, and directions in which it slides are pinned. That can leave one cell's modulus a fifth too high. The moduli are Voigt's averages, an upper bound. Neighbours are counted within 1.32 times the cation's usual distance to its three nearest anions, and their means are over the cations. The mean bond length averages each kind of bond's median. The formation energy is from the elements' crystals and molecules, whose runs had their own cutoff and k-meshes, with no correction. The electrons' responses are plain r²SCAN's. The spectrum is of independent electrons on a finer mesh, with the empty bands raised by HSE06's shift. Tauc's line is fitted where α is 30,000 to 200,000 per cm, and no gap is given where it ends well below the cells' lowest transitions. The index is at 633 nm, from ε∞ in a finite field, with that spectrum's dispersion.", "check_against_measurements": {"summary": "Against measurements on dense films and bulk glasses of oxides and oxynitrides, this method's mean error, and its root-mean-square error in a change, were: density 1% low and 5% (45 cases); Young's modulus 18% low and 21% (29 cases); index 1% high and 3% (34 cases); dielectric constant κ 3% low and 37% (76 cases); Tauc gap 13% low and 23% (31 cases, and 1 with no value). Over amorphous materials of all sorts, they were 1% high and 2% for 50 bond lengths, and 1% high and 13% for 53 coordination numbers. No formation energy or thermal conductivity was compared.", "properties": {"density": {"bar": "met", "least_change_taken_as_resolved": "12%"}, "Young's modulus": {"bar": "missed, with an error in a change of 21% (23% among films), against a bar of 11% and 64% for predicting no change", "least_change_taken_as_resolved": "26%"}, "refractive index": {"bar": "missed, with an error in a change of 4.1% among films, against a bar of 3.5% and 19% for predicting no change", "least_change_taken_as_resolved": "7%"}, "dielectric constant κ": {"bar": "missed, with an error in a change of 37% (45% among films), against a bar of 15% and 90% for predicting no change", "least_change_taken_as_resolved": "57%"}, "Tauc gap": {"bar": "missed, with an error in a change of 23%, against a bar of 9% and 39% for predicting no change", "least_change_taken_as_resolved": "26%"}, "mean bond length": {"bar": "missed, with an error in a change of 2.7% among films, against a bar of 2% and 22% for predicting no change", "least_change_taken_as_resolved": "4%"}, "mean coordination number": {"bar": "missed, with an error in a change of 13% (15% among films), against a bar of 10% and 69% for predicting no change", "least_change_taken_as_resolved": "17%"}}}, "density_g_per_cm3": {"mean": 5.849, "standard_error": 0.078, "cells": 6}, "youngs_modulus_gpa": {"mean": 105.908, "standard_error": 5.956, "cells": 6}, "refractive_index": {"mean": 2.283, "standard_error": 0.021, "cells": 4}, "static_dielectric_constant": {"mean": 24.231, "standard_error": 1.302, "cells": 4}, "tauc_gap_ev": {"mean": 4.159, "standard_error": 0.068, "cells": 4}, "mean_coordination": {"mean": 5.731, "standard_error": 0.073, "cells": 6}, "mean_bond_length_angstrom": {"mean": 1.956, "standard_error": 0.006, "cells": 6}, "formation_energy_ev_per_atom": {"mean": -3.165, "standard_error": 0.003, "cells": 6}, "reuss_lower_bound_on_youngs_modulus_gpa": 85.186, "neighbours": {"O": {"Ta": {"number": 1.136, "median_distance_angstrom": 1.976}, "Ti": {"number": 1.457, "median_distance_angstrom": 1.941}}, "Ta": {"O": {"number": 5.987, "median_distance_angstrom": 1.976}}, "Ti": {"O": {"number": 5.546, "median_distance_angstrom": 1.941}}}, "spectrum": {"note": "Near and below the gap it includes the defect states that so fast a quench leaves.", "photon_energy_ev": [3.2, 3.7, 4.2, 4.7, 5.2, 5.7, 6.2, 6.7, 7.2], "epsilon_2": [0.0, 0.0, 0.073, 1.064, 3.611, 5.681, 6.221, 6.184, 5.898]}, "notes_on_the_results": {"remarks": ["HSE06's highest filled and lowest empty levels at Γ, which may be a defect's, lie 4.14, 4.36, 4.21, 4.15 eV apart in the cells. It puts the six levels on each side of the gap 1.18 eV further apart, on average, than r²SCAN does.", "Tauc's line is fitted to the cells' mean r²SCAN spectrum of independent electrons, raised by that much, where α is 30,000 to 200,000 cm⁻¹. α first reaches 10,000 cm⁻¹ at 4.30 eV and 100,000 cm⁻¹ at 4.75 eV.", "The cells' own indices are 2.328, 2.225, 2.283, 2.293, and those cells' mean density is 5.818 g/cm³."]}, "run_times": ["melt and quench on the learned potential PET-MAD-S 1.6 (with VASP's single points, to correct its pressure), 3 runs (103 atoms): 5,602 to 8,172 s each on 4 vCPUs (AMD EPYC).", "r²SCAN+rVV10 relaxation in VASP, 6 runs (96 to 103 atoms): 533 to 8,308 s each on 16 vCPUs (AMD EPYC, Intel Xeon).", "r²SCAN response to a field in VASP, 4 runs (96 to 103 atoms): 867 to 3,500 s each on 16 vCPUs (AMD EPYC, Intel Xeon).", "r²SCAN+rVV10 force constants in VASP, 4 runs (96 to 103 atoms): 612 to 1,184 s each on 16 vCPUs (AMD EPYC).", "r²SCAN+rVV10 elastic constants in VASP, 6 runs (96 to 103 atoms): 899 to 1,619 s each on 16 vCPUs (AMD EPYC, Intel Xeon).", "HSE06 levels in VASP, 4 runs (96 to 103 atoms): 180 to 322 s each on 16 vCPUs (AMD EPYC, Intel Xeon).", "r²SCAN optical spectrum in VASP, 4 runs (96 to 103 atoms): 924 to 1,248 s each on 16 vCPUs (AMD EPYC).", "melt and quench on the learned potential PET-MAD-S 1.6, 3 runs (96 atoms): 8,002 to 9,063 s each on 4 vCPUs (AMD EPYC)."]}